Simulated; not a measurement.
{"formula": "AcCr(PO4)2", "space_group": "P-3", "property": "effective masses", "method": {"name": "r²SCAN+U without spin–orbit coupling or phonons, as the bare bands' conductivity masses, averaged over each edge's carriers at 300 K", "program": "The DFT code and BoltzTraP2 26.3.1"}, "notes": ["A carrier's mass is the harmonic mean over directions.", "The distance to the next band is the least at one k-point, among the states within 0.1 eV of the edge.", "A density-of-states mass is that of one band with both spins which would hold as many carriers.", "The moments are held in their order, which a real crystal may have lost at 300 K. Another order, even of nearly the same energy, can halve or double a heavy mass.", "These masses can depend strongly on the U, and with the same U two codes differed by a quarter in one of our tests. Real carriers in such a crystal may hop as small polarons, which are left out.", "Coordinates of k are in the reciprocal axes of the conventional cell.", "The remaining notes are on the crystal's structure and ground state.", "In our tests on oxides, the gap in r²SCAN with a U missed measured ones by 0.5 eV on average, and was about as often too wide as too narrow.", "r²SCAN+U can choose the wrong magnetic order, or give one to a crystal that really has none."], "caution": "Some of these results are doubtful; see the notes after them.", "values": {"electron_mass_mₑ": 12, "electron_masses_by_direction_mₑ": {"in the ab plane": 14, "along c": 8.6}, "electron_density_of_states_mass_mₑ": 13, "effective_density_of_conduction_states_at_300_K_per_cm3": 1.2e+21, "conduction_bottom_at": "near k = (0.34, −0.28, 0.37)", "distance_to_the_next_conduction_band_of_its_spin_eV": 0.0, "distance_to_the_conduction_bottom_of_the_other_spin_eV": 0.69, "hole_mass_mₑ": 4.8, "hole_masses_by_direction_mₑ": {"in the ab plane": 9.0, "along c": 2.5}, "hole_density_of_states_mass_mₑ": 7.3, "effective_density_of_valence_states_at_300_K_per_cm3": 5e+20, "valence_top_at": "L", "distance_to_the_next_valence_band_of_its_spin_eV": 0.02, "distance_to_the_valence_top_of_the_other_spin_eV": 0.92}, "structure": {"cell": {"a": 4.909, "c": 7.107}, "sites": [["Cr", "1a", 0, 0, 0], ["Ac", "1b", 0, 0, 0.5], ["P", "2d", "1/3", "2/3", 0.2375], ["O", "2d", "1/3", "2/3", 0.4545], ["O", "6g", 0.0735, 0.3391, 0.1759]], "relaxed_in": "r²SCAN+U (U = 1 eV on Cr)", "starting_structure": "a calculated one from the Alexandria database"}, "ground_state": {"method": "r²SCAN+U", "program": "dft", "energy_above_hull_meV_per_atom": 0, "magnetic_order": "ferromagnetic", "kind_of_order_is_decided_in_this_method": false}, "notes_on_the_results": {"notes": ["The remaining notes are on the crystal's structure and ground state.", "The magnetic order is undecided, since the lowest states are too close to rank with confidence.", "The gap depends on the order: in r²SCAN+U and on the same k-points, another state, with opposed spins and no net moment, has a gap that is 0.12 eV wider."], "on_the_method": {"known_error": "We have no test on magnets or on bands as narrow as its electrons' and holes', whose masses depend strongly on the functional and the U, and whose real carriers often hop as small polarons."}}, "run_times": {"this_property": ["r²SCAN+U single point with band energies, 6 runs (12 atoms, 288 k-points, spin-polarised): from 11 s (bands at 73 k-points) to 39 s (bands at 320 k-points) on 16 vCPUs, summing to 2.2 min.", "BoltzTraP2, band interpolation and Boltzmann transport (12 atoms, 5 bands, 396 irreducible k-points): 10 s on 4 vCPUs (AMD EPYC).", "Together these used 36 vCPU-minutes."]}}